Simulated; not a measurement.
{"formula": "Ba(BF4)F", "space_group": "Pmn2_1", "property": "lattice thermal conductivity", "of": {"temperature_K": 300}, "method": {"name": "the phonons' Boltzmann equation with three-phonon, four-phonon and isotope scattering, and wave-like tunnelling between branches, on forces from r²SCAN", "program": "Our DFT code, phono3py 4.13 and FourPhonon 1.3, with our own scripts for the force constants", "known_error": "In our tests near 300 K, some in PBEsol, crystals that were too anharmonic for this method or had imaginary modes came out at 0.3 to 4 times the measured value."}, "notes": ["The crystal is taken as perfectly ordered, and any mixing of its elements on one kind of site, as in a solid solution, would usually lower the conductivity, and greatly if their masses differ widely.", "An element's sites are numbered in the order in which the structure lists them.", "Wavevectors q are in the reciprocal axes of the conventional cell.", "The remaining notes are on the crystal's structure and ground state.", "The gap of a halide in r²SCAN is typically 25 to 35% too narrow, by our tests."], "caution": "Some of these results are doubtful; see the notes after them.", "values": {"conductivity_W_per_m_K": null}, "structure": {"cell": {"a": 4.984, "b": 8.501, "c": 4.483}, "sites": [["Ba", "2a", 0, 0.1609, 0], ["B", "2a", 0, 0.6393, 0.095], ["F", "2a", 0, 0.4857, -0.0013], ["F", "2a", 0, 0.6511, 0.4054], ["F", "2a", 0, 0.9826, 0.4974], ["F", "4b", 0.2286, 0.7204, 0.9887]], "relaxed_in": "r²SCAN", "starting_structure": "a calculated one, made by putting other elements into a structure from the Materials Project or the Crystallography Open Database and relaxing it with the learned potential PET-OMat"}, "ground_state": {"method": "r²SCAN", "program": "our DFT code", "energy_above_hull_meV_per_atom": 0, "magnetic_order": "none"}, "notes_on_the_results": {"notes": ["The conductivity isn't settled, since the calculation gives its phonons a mean width of 19.4% of their frequencies, counting none as over 100%, which is too wide for the method, whose limit is 8%. That width may be the method's error, since the crystal has stiff bonds, with phonons up to 1242 cm⁻¹, and where such bonds swing, as in a molecular ion, this method can overstate four-phonon scattering. Without four-phonon scattering, whose calculated rates are unsure once they are so high, the mean width would be 4.9%. The fitted force constants give no imaginary phonon.", "The solution itself came to 0.65 W/(m K), as a mean over directions. That and the figures below may be far off, and count as no values. In our tests, crystals that were too anharmonic mostly came out at 0.4 to 0.9 times their measured conductivities, but CuI at 4 times. The force constants were fitted to the forces in 100 randomly displaced supercells, with Born charges found by perturbation theory in our DFT code with r²SCAN.", "By direction, the solution came to 0.76 W/(m K) along a, 0.53 along b and 0.66 along c.", "The heat capacity is 2.29 MJ/(m³ K). In displacements as large as classical thermal motion's, the cubic forces are 15% of the harmonic ones. The strongest bonds set that figure, which says little of a loosely held atom. Over all the modes, most of which carry little heat, the phonons' widths are on average 19.4% of their frequencies, and would be 4.9% without four-phonon scattering. Four-phonon collisions make 49% of the scattering of those that carry the heat.", "Half of the heat is carried by phonons below 68 cm⁻¹, and nine tenths below 260, in a spectrum that reaches 1242 and whose widest gap runs from 539 to 780. Half is carried by free paths of over 0.86 nm, in modes that hold 3.2% of the heat capacity. Half is carried by phonons that are faster than 1.9 km/s, and half by those that live longer than 0.53 ps. These medians follow whichever modes still carry the heat, so more scattering can raise them.", "By frequency, in steps of 50 cm⁻¹ from zero, the shares of the heat are 39, 22, 16, 5, 7, 5, 0 and 3%, with 3% above 400. By branch, counted from the lowest at each wavevector, the first 6 carry 11, 13, 5, 19, 3 and 4%, and the other 36 together 43%.", "These are the 8 modes with the largest shares of the heat on this mesh of 605 wavevectors, each with its number of equivalent wavevectors, its frequency, speed and lifetime, and their joint share: branch 4 at q = (0, 0, 1/11), ×2, 29 cm⁻¹, 4.3 km/s, 12 ps, 10.0%; branch 4 at q = (0, 1/5, 0), ×2, 31 cm⁻¹, 3.8 km/s, 4.2 ps, 3.5%; branch 4 at q = (0, 1/5, 1/11), ×4, 40 cm⁻¹, 3.7 km/s, 2.3 ps, 2.7%; branch 2 at q = (1/11, 0, 0), ×2, 15 cm⁻¹, 2.5 km/s, 7.7 ps, 2.0%; branch 1 at q = (1/11, 0, 0), ×2, 14 cm⁻¹, 2.5 km/s, 6.1 ps, 1.6%; branch 3 at q = (0, 0, 1/11), ×2, 17 cm⁻¹, 2.4 km/s, 4.6 ps, 1.3%; branch 1 at q = (1/11, 1/5, 0), ×4, 20 cm⁻¹, 2.2 km/s, 2.7 ps, 1.2%; branch 2 at q = (0, 2/5, 1/11), ×4, 34 cm⁻¹, 2.2 km/s, 3.6 ps, 1.2%. The modes nearest Γ also stand for the longer waves that the mesh misses, so their shares, and those of the lowest frequencies, depend on the mesh. The four-phonon rates are sampled at random, so the lifetime and share of a mode that is scattered mostly that way can be far off.", "It would be 114% higher without four-phonon scattering, the same with one isotope of each element, and the same by relaxation times, which treat every collision as resisting the flow. The rise without four-phonon scattering is more than those collisions' share suggests, partly since it rests on modes with little other scattering, which are sampled coarsely. Tunnelling between modes gives 59% of it, or 0.38 W/(m K), which is left out of the shares of the heat above. Our own correction for the longest sound waves, which phono3py's mesh samples poorly, gives 4% of the conductivity. In grains of 100 nm, whose walls scatter every phonon, it is 0.64 W/(m K), or 98% as much. That includes 0.38 W/(m K) of tunnelling, which was calculated again with the walls' scattering added to the modes' widths. Of the heat in those grains, tunnelling aside, half is carried below 78 cm⁻¹ and nine tenths below 265, and the lowest three branches carry 31%. With tunnelling, the conductivity within such a grain is 0.76 W/(m K) along a, 0.53 along b and 0.63 along c. Tunnelling isn't calculated again for the mean values without four-phonon scattering and with one isotope of each element, but is held at 0.38 W/(m K).", "By the fitted force constants, the lowest optical mode at Γ is 11 cm⁻¹, with 90% of its kinetic energy on F (76% on F4); and the lowest mode of the waves that double the cell, at q = (0, 1/2, 0), is 25 cm⁻¹, with 79% of its kinetic energy on F (68% on F4) and 19% on Ba. Under 40 cm⁻¹ the fit can be off by tens of cm⁻¹, and can hide a weak instability. A mode can be low because its atoms are heavy, so these shares needn't show which atom is held most loosely.", "At 300 K its phonons are strongly damped. Heat then also shifts their frequencies, which is left out, and can change the value by a third or more. The widths and the four-phonon share may be too high, and the conductivity too low, since the crystal has stiff bonds, with phonons up to 1242 cm⁻¹, and where such bonds swing, as in a molecular ion, this method can overstate four-phonon scattering.", "Its harmonic spectrum, by frozen waves, leaves it unsettled whether any mode is imaginary. The lowest came out at 14i cm⁻¹ at Γ.", "The remaining notes are on the crystal's structure and ground state.", "An estimate puts this formula's other structure higher. It rests on a stored DFT result in VASP's r²SCAN, shifted by a fit to the scale of our DFT code's r²SCAN. Only the shift depends on a structure that a learned potential relaxed."]}, "run_times": {"this_property": ["Drawing of randomly displaced supercells: 2 s on 4 vCPUs (AMD EPYC).", "Our DFT code, r²SCAN single point, 36 runs: from 13 s (42 atoms, 6 k-points) to 20 s (56 atoms, 6 k-points) on 4 vCPUs (AMD EPYC), summing to 10 min.", "Our DFT code, r²SCAN single point, 68 runs: from 4 s (56 atoms, 2×2×2 k-mesh) to 16 s (70 atoms, 2×2×2 k-mesh) on 16 vCPUs, summing to 11 min.", "Our DFT code, r²SCAN DFPT permittivity and Born charges with their ground state (14 atoms, 48 k-points, further k-points of its own for the field's response): 12 s on 16 vCPUs (AMD EPYC).", "phono3py and FourPhonon, phonon Boltzmann transport with three-phonon scattering and randomly sampled four-phonon processes, after a fit of force constants to given forces (14 atoms, 605 three-phonon q-points): 3.5 min on 16 vCPUs (AMD EPYC).", "Together these used 4.7 vCPU-hours."]}}